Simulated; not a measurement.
{"material": "VIr₃ on InAlAs₂(001)", "family": "metallic compounds on III–V and II–VI semiconductors", "design": {"semiconductor": "InAlAs2", "face": "(001)", "contact": "VIr3"}, "name": "VIr₃ on InAlAs₂(001)", "semiconductor": "InAlAs2", "semiconductor_face": "(001)", "contact": "VIr3", "contact_structure": "relaxed from COD 1538096", "contact_space_group": "Pm-3m", "spin": "none, so any magnetic order is left out", "terminating_element": null, "segregated_element": null, "method": "Periodic cells of alternating semiconductor and contact, each with two interfaces and its own orientation of the contact, which takes the strain. The learned potential PET-MAD chose each cell's endings and arrangement. Our DFT code then relaxed all but the semiconductor's middle in r²SCAN (PAW, 480 eV). A barrier joins r²SCAN's Fermi level to the bulk's HSE06 band edges through the electrostatic potential in that middle, with spin–orbit coupling in the valence edge. It and the interface energy are means of the cell's two interfaces. The interface energy is against the bulk semiconductor and the strained contact, whose strain energy is the learned potential's, at the chemical potentials given, which are in the middle of any range that is left free, and against the pure element for any added atoms. That with no reservoir has each cell at the potentials that favour it least, of those that the two crystals allow with the difference between the two mixed elements held as given. A relaxation has settled once its forces are under 0.12 eV/Å and the next step promises under 0.03 eV, or once they are under 0.35 eV/Å and two steps have gained under 0.03 eV.", "check_against_measurements": {"summary": "This method failed its comparison with measurements on such contacts. Against 47 published barriers of cleanly laid contacts on III–V crystals, nearly all pure metals and two on an antimony-covered face, it was 0.30 eV off (root mean square), and 0.19 eV too low on average. The difference between two contacts on one crystal was 0.22 eV off, which is worse than the 0.17 eV of predicting none, though the difference between two semiconductors under one metal did beat that. These compounds, the ordered alloys and interface energies are unchecked. So these values are this method's, and aren't known to be a real contact's.", "properties": {}}, "notes": ["with one cell, the barrier is that of the arrangement found, and another search could give a different one", "arsenic's chemical potential is against its layers as r²SCAN relaxed them, which lie much further apart than in grey arsenic", "every interface is clean and at 0 K; the search lets the outer 3 to 4 Å of each crystal mix, which for a reactive metal can take up most or all of the contact, as that may be only 11 Å thick", "the search is short and can miss the lowest arrangement, and the barriers have no image lowering or band bending", "the k-mesh is shifted to leave out the zone's centre, so states at a band's very edge aren't sampled; a negative barrier means that the Fermi level lies in the band, and its size is rough", "VASP supplied the band edges' small steps from the k-mesh to the true extrema, and the spin–orbit shift", "the two mixed elements' chemical potentials differ as the energies of formation of InAs and AlAs do, or as nearly as the contact allows", "InAlAs₂ is an ordered crystal, which stands for the alloy with equal parts"], "caution": "Some of these results are doubtful; see the notes after them.", "electron_barrier_eV": 0.55, "hole_barrier_eV": 0.81, "hse06_band_gap_eV": 1.36, "interface_energy_J_per_m2": 1.54, "interface_energy_with_no_reservoir_J_per_m2": 1.79, "values_are": "means over the cells", "cells_without_a_result": 0, "barrier_standard_error_eV": 0.23, "barrier_standard_error_is": "from the difference between a cell's two interfaces", "chemical_potentials_against_the_elements_eV": {"In": -0.37, "Al": -0.85, "As": -0.37, "V": -1.07, "Ir": -0.36}, "cells": [{"contact_face": "(100)", "contact_strains_percent": [-2.4, -2.4], "area_angstrom2": 69.1, "formula": "Al18As36In16Ir49V15", "electron_barrier_eV": 0.55, "hole_barrier_eV": 0.81, "interface_energy_J_per_m2": 1.54, "rough_electron_barriers_at_the_semiconductors_upper_and_lower_faces_from_the_field_in_its_middle_eV": [0.78, 0.32], "k_mesh": [4, 4, 1], "largest_force_eV_per_angstrom": 0.091, "relaxation_settled": true, "thickest_mixed_layer_angstrom": 0.3, "contact_atoms": 64, "contact_atoms_over_3.6_angstrom_from_the_semiconductors": 34, "structure_from_the_learned_potential": {"lattice_angstrom": [[8.311, 0.0, 0.0], [0.0, 8.311, 0.0], [0.917, 1.889, 37.495]], "species": ["Ir", "V", "V", "Ir", "Ir", "Ir", "Ir", "V", "V", "V", "Ir", "Ir", "Ir", "Ir", "Ir", "As", "Ir", "Ir", "Ir", "Ir", "As", "As", "Al", "As", "In", "In", "As", "As", "As", "As", "In", "In", "Al", "Al", "Al", "Al", "As", "As", "As", "As", "In", "In", "In", "In", "As", "As", "As", "As", "Al", "Al", "Al", "Al", "As", "As", "As", "As", "In", "In", "In", "In", "As", "As", "As", "As", "Al", "Al", "Al", "Al", "As", "As", "As", "As", "In", "In", "In", "In", "As", "As", "As", "As", "Al", "Al", "Al", "Al", "As", "As", "Ir", "Ir", "As", "As", "Al", "Ir", "Ir", "Ir", "Ir", "V", "V", "Ir", "Ir", "Ir", "Ir", "V", "V", "V", "Ir", "Ir", "Ir", "Ir", "Ir", "Ir", "Ir", "Ir", "Ir", "Ir", "V", "V", "V", "V", "V", "Ir", "Ir", "Ir", "Ir", "Ir", "Ir", "Ir", "Ir", "Ir", "Ir", "Ir", "Ir", "Ir", "Ir", "Ir"], "cartesian_positions_angstrom": [[3.814, 1.732, -15.24], [3.015, 7.493, -15.241], [1.267, 2.657, -15.237], [7.142, 3.472, -15.165], [5.472, 6.757, -15.175], [2.107, 5.086, -15.17], [0.498, 0.098, -15.167], [4.622, 4.233, -15.086], [6.308, 0.946, -15.073], [7.964, 5.954, -15.009], [3.79, 5.854, -13.327], [5.476, 2.586, -13.349], [2.954, 3.316, -13.328], [4.546, 0.088, -13.289], [8.038, 1.794, -13.261], [2.195, 0.929, -13.305], [0.494, 4.302, -13.212], [6.283, 5.106, -13.228], [7.091, 7.632, -13.239], [1.338, 6.835, -13.144], [7.045, 3.36, -11.552], [2.296, 4.912, -11.582], [7.914, 5.927, -11.431], [0.34, 0.166, -11.441], [5.157, 6.776, -11.212], [4.661, 1.61, -11.038], [7.964, 6.163, -8.786], [4.115, 2.066, -8.557], [7.825, 2.078, -8.643], [4.647, 6.324, -8.593], [2.168, 6.096, -9.127], [1.766, 2.251, -9.962], [-0.049, 0.056, -7.353], [-0.056, 4.064, -7.315], [4.213, 8.351, -7.178], [4.281, 4.16, -7.26], [6.276, 0.002, -5.867], [6.275, 4.16, -5.856], [2.051, -0.028, -5.964], [2.102, 4.183, -6.004], [6.233, 6.233, -4.298], [6.233, 2.078, -4.298], [2.078, 6.233, -4.298], [2.078, 2.078, -4.298], [0.0, 6.233, -2.695], [0.0, 2.078, -2.695], [4.156, 6.233, -2.695], [4.156, 2.078, -2.695], [0.0, 0.0, -1.348], [0.0, 4.156, -1.348], [4.156, 8.311, -1.348], [4.156, 4.156, -1.348], [6.233, 0.0, 0.0], [6.233, 4.156, 0.0], [2.078, 0.0, 0.0], [2.078, 4.156, 0.0], [6.233, 6.233, 1.603], [6.233, 2.078, 1.603], [2.078, 6.233, 1.603], [2.078, 2.078, 1.603], [0.0, 6.233, 3.206], [0.0, 2.078, 3.206], [4.156, 6.233, 3.206], [4.156, 2.078, 3.206], [0.0, 0.0, 4.554], [0.0, 4.156, 4.554], [4.156, 8.311, 4.554], [4.156, 4.156, 4.554], [6.229, 0.006, 5.869], [6.235, 4.164, 5.935], [2.081, 0.02, 5.939], [2.076, 4.108, 5.876], [2.112, 6.176, 7.444], [6.148, 2.042, 7.496], [6.279, 6.29, 7.506], [2.041, 2.113, 7.577], [4.174, 6.245, 9.072], [0.072, 6.143, 9.098], [8.201, 1.961, 9.122], [4.137, 2.137, 9.197], [0.537, 8.195, 10.425], [3.748, 8.28, 10.451], [7.92, 4.058, 10.466], [4.657, 4.274, 10.524], [6.832, 6.748, 12.327], [2.732, 2.644, 12.414], [2.023, 0.161, 12.393], [6.301, 4.339, 12.424], [5.631, 1.827, 12.604], [1.476, 6.109, 12.601], [8.186, 1.346, 12.645], [4.657, 7.809, 12.7], [0.618, 3.756, 12.692], [3.732, 5.162, 12.723], [7.974, 5.462, 14.456], [5.446, 6.051, 14.509], [3.875, 1.099, 14.598], [6.495, 0.36, 14.503], [4.733, 3.539, 14.523], [1.455, 1.972, 14.549], [3.008, 6.989, 14.552], [7.248, 2.916, 14.622], [0.561, 7.841, 14.697], [2.235, 4.456, 14.718], [1.377, 6.138, 16.472], [6.382, 4.478, 16.446], [3.063, 2.817, 16.512], [8.057, 1.158, 16.5], [4.722, 7.806, 16.451], [2.23, 0.324, 16.497], [7.197, 6.984, 16.506], [3.901, 5.308, 16.467], [0.549, 3.656, 16.463], [5.562, 1.965, 16.483], [0.54, 7.813, 18.455], [5.572, 6.136, 18.485], [2.234, 4.482, 18.493], [7.212, 2.815, 18.481], [3.899, 1.142, 18.485], [3.062, 6.964, 18.41], [8.035, 5.298, 18.421], [4.729, 3.649, 18.415], [1.388, 2.0, 18.43], [6.378, 0.314, 18.43], [1.395, 6.139, 20.358], [6.384, 4.48, 20.358], [3.053, 2.812, 20.36], [8.054, 1.156, 20.369], [4.717, 7.802, 20.365], [2.224, 0.317, 20.359], [7.215, 6.978, 20.364], [3.887, 5.312, 20.356], [0.559, 3.652, 20.381], [5.557, 1.98, 20.344]]}, "structure_relaxed_in_r2scan": {"lattice_angstrom": [[8.311, 0.0, 0.0], [0.0, 8.311, 0.0], [0.917, 1.918, 37.576]], "species": ["Ir", "V", "V", "Ir", "Ir", "Ir", "Ir", "V", "V", "V", "Ir", "Ir", "Ir", "Ir", "Ir", "As", "Ir", "Ir", "Ir", "Ir", "As", "As", "Al", "As", "In", "In", "As", "As", "As", "As", "In", "In", "Al", "Al", "Al", "Al", "As", "As", "As", "As", "In", "In", "In", "In", "As", "As", "As", "As", "Al", "Al", "Al", "Al", "As", "As", "As", "As", "In", "In", "In", "In", "As", "As", "As", "As", "Al", "Al", "Al", "Al", "As", "As", "As", "As", "In", "In", "In", "In", "As", "As", "As", "As", "Al", "Al", "Al", "Al", "As", "As", "Ir", "Ir", "As", "As", "Al", "Ir", "Ir", "Ir", "Ir", "V", "V", "Ir", "Ir", "Ir", "Ir", "V", "V", "V", "Ir", "Ir", "Ir", "Ir", "Ir", "Ir", "Ir", "Ir", "Ir", "Ir", "V", "V", "V", "V", "V", "Ir", "Ir", "Ir", "Ir", "Ir", "Ir", "Ir", "Ir", "Ir", "Ir", "Ir", "Ir", "Ir", "Ir", "Ir"], "cartesian_positions_angstrom": [[3.824, 1.734, -15.308], [3.006, 7.485, -15.251], [1.281, 2.62, -15.264], [7.155, 3.445, -15.214], [5.468, 6.727, -15.244], [2.094, 5.063, -15.221], [0.503, 0.07, -15.24], [4.606, 4.221, -15.099], [6.296, 0.924, -15.103], [7.956, 5.93, -15.044], [3.773, 5.848, -13.364], [5.471, 2.562, -13.397], [2.943, 3.294, -13.357], [4.544, 0.07, -13.371], [8.033, 1.767, -13.299], [2.17, 0.907, -13.38], [0.47, 4.29, -13.238], [6.271, 5.087, -13.282], [7.083, 7.608, -13.32], [1.309, 6.817, -13.167], [7.013, 3.328, -11.591], [2.305, 4.916, -11.642], [7.887, 5.897, -11.446], [0.266, 0.144, -11.47], [5.147, 6.789, -11.256], [4.402, 1.655, -11.142], [7.976, 6.164, -8.77], [4.26, 2.126, -8.552], [7.82, 2.08, -8.646], [4.628, 6.336, -8.604], [2.168, 6.107, -9.245], [1.802, 1.951, -9.831], [-0.052, 0.064, -7.33], [-0.038, 4.06, -7.302], [4.209, 8.382, -7.199], [4.263, 4.189, -7.238], [6.264, -0.003, -5.859], [6.277, 4.171, -5.849], [2.058, -0.019, -5.95], [2.1, 4.18, -5.968], [6.233, 6.233, -4.298], [6.233, 2.078, -4.298], [2.078, 6.233, -4.298], [2.078, 2.078, -4.298], [0.0, 6.233, -2.695], [0.0, 2.078, -2.695], [4.156, 6.233, -2.695], [4.156, 2.078, -2.695], [0.0, 0.0, -1.348], [0.0, 4.156, -1.348], [4.156, 8.311, -1.348], [4.156, 4.156, -1.348], [6.233, 0.0, 0.0], [6.233, 4.156, 0.0], [2.078, 0.0, 0.0], [2.078, 4.156, 0.0], [6.233, 6.233, 1.603], [6.233, 2.078, 1.603], [2.078, 6.233, 1.603], [2.078, 2.078, 1.603], [0.0, 6.233, 3.206], [0.0, 2.078, 3.206], [4.156, 6.233, 3.206], [4.156, 2.078, 3.206], [0.0, 0.0, 4.554], [0.0, 4.156, 4.554], [4.156, 8.311, 4.554], [4.156, 4.156, 4.554], [6.231, 0.004, 5.865], [6.237, 4.162, 5.932], [2.081, 0.017, 5.931], [2.074, 4.095, 5.87], [2.102, 6.165, 7.432], [6.155, 2.036, 7.498], [6.292, 6.29, 7.507], [2.075, 2.101, 7.582], [4.164, 6.25, 9.032], [0.076, 6.137, 9.108], [8.222, 1.953, 9.106], [4.153, 2.128, 9.21], [0.61, 8.196, 10.41], [3.783, 8.253, 10.469], [7.94, 4.029, 10.471], [4.645, 4.298, 10.506], [6.812, 6.713, 12.315], [2.692, 2.69, 12.447], [2.043, 0.184, 12.408], [6.284, 4.316, 12.418], [5.58, 1.858, 12.723], [1.478, 6.121, 12.671], [8.193, 1.362, 12.651], [4.67, 7.801, 12.718], [0.568, 3.746, 12.711], [3.754, 5.184, 12.718], [7.959, 5.455, 14.487], [5.443, 6.076, 14.519], [3.869, 1.105, 14.626], [6.481, 0.373, 14.539], [4.738, 3.582, 14.559], [1.445, 1.985, 14.578], [3.024, 7.004, 14.562], [7.269, 2.918, 14.658], [0.57, 7.848, 14.686], [2.23, 4.469, 14.718], [1.373, 6.151, 16.464], [6.382, 4.489, 16.458], [3.065, 2.834, 16.519], [8.053, 1.158, 16.499], [4.721, 7.822, 16.47], [2.228, 0.335, 16.506], [7.208, 6.997, 16.539], [3.896, 5.317, 16.482], [0.55, 3.664, 16.476], [5.553, 1.98, 16.502], [0.539, 7.823, 18.488], [5.572, 6.152, 18.509], [2.239, 4.488, 18.526], [7.212, 2.825, 18.515], [3.891, 1.161, 18.508], [3.062, 6.978, 18.425], [8.034, 5.309, 18.438], [4.727, 3.667, 18.441], [1.384, 2.007, 18.449], [6.373, 0.324, 18.451], [1.401, 6.144, 20.392], [6.392, 4.488, 20.366], [3.052, 2.832, 20.389], [8.054, 1.162, 20.379], [4.714, 7.818, 20.394], [2.23, 0.328, 20.386], [7.209, 6.982, 20.386], [3.89, 5.327, 20.375], [0.556, 3.662, 20.395], [5.553, 1.99, 20.374]]}}], "notes_on_the_results": {"notes": ["the search could add or remove atoms at the chemical potentials given, as if from a reservoir, and the interface energy includes what that gained; had the two crystals been their only source, with pure elements left over or the alloy's proportions shifted, the same cells would give 1.79 J/m², or less if those elements reacted in turn", "along (001) this ordered alloy is a stack of pure planes, and the search tried only three of each face's four endings, so which parent compound's layer meets the contact, and a surplus of up to a plane, may come from that limit or from only a slight preference"]}, "run_times": ["structure search with the learned potential PET-MAD (134 atoms): 1,053 s on 16 vCPUs (AMD EPYC).", "r²SCAN relaxation in our DFT code (134 atoms): 487 s on 16 vCPUs (Intel Xeon).", "r²SCAN single point in our DFT code (134 atoms): 808 s on 16 vCPUs (AMD EPYC)."]}